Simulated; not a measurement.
{"film": "amorphous In–Zn oxide (In:Zn = 5:1)", "defect": "none", "method": "Plane-wave PAW DFT in VASP 6.6.1, with the potentials In_d, Ga_d_GW, Zn, O and H, at 450 eV, in a periodic amorphous cell of about 72 metal atoms, made self-consistent at the one k-point (¼, ¼, ¼). Each run begins with a rough one in PBEsol, which in a charged cell gives a BRMIX warning, as it starts from neutral atoms. Every run is a single point at a structure that r²SCAN relaxed in our DFT code, in a cell that a learned potential had quenched. The O K edge is the absorption of X-rays by one O's 1s electron, in the dipole approximation, as the mean of three polarisations. The cell is made self-consistent, without spin, with a whole 1s electron or half of one taken from that O and from the cell, in the meta-GGA r²SCAN or LAK. With that density held, the empty levels are found at four special k-points. A line's energy is its level, plus the cost in total energy of the whole hole in the same functional, plus one constant for each method, which puts crystalline ZnO's highest peak at 537.6 eV, the median of seven published spectra, which span 1.1 eV. Lines are Gaussians, 1 eV wide at half height, and there are no vibrations or excitations of a second electron. Everything is for 528 to 548 eV. The edge is where the cross-section first reaches 0.25 Mb, the mean energy is weighted by it, and a peak is a maximum that stands out by 3% of the highest. An initial-state shift is the depth of r²SCAN's 1s level with no hole, less the mean in the perfect cell. The O were drawn at random. In, Ga and Zn count as bonded to O within 2.65, 2.35 and 2.5 Å, and to H within 2.45, 2.2 and 2.25, and H to O within 1.3.", "film's_making": "The film is modelled by 7 cubic, periodic and stoichiometric cells of 174 atoms, with no surface and no hydrogen of their own. A learned potential cooled each from a melt, at 30 K/ps from 1,900 to 700 K, at no pressure. Most compositions were cooled more slowly, but those like this one then tend to crystallise. 1 more of this film's cells was dropped for beginning to crystallise. r²SCAN relaxed the cells to zero pressure, though a cube keeps a shear stress of about 1 GPa, and aged them: it put a vacancy (neutral, and +2) or a proton at each O, or a hydride beside each metal atom, relaxed, undid that and relaxed again, and kept any form that was over 0.04 eV lower with no O–O or metal–metal bond. A wider search can still find lower ones. A sputtered or ALD film isn't made so, and its structure may differ.", "known_errors": "At three sites in r²SCAN with a whole hole, a 3×3×3 mesh in place of the four k-points changed the cross-section by 1% on average, and moved the edge and peaks by at most 0.1 eV, though a faint peak can come or go. No larger cell was tried, and no second code has repeated a spectrum.", "lab_check": "Six measured peaks of crystalline β-Ga₂O₃, In₂O₃ and Mg(OH)₂ were compared with our nearest ones. On the scale that we had fixed beforehand, from the highest peaks of ZnO and MgO, r²SCAN's with a whole hole were 1.0 eV off on average, or 30% of the peaks' spacing, which misses our bar of 15%. That matched different peaks of MgO, so after seeing the spectra we set the scale here on ZnO alone. On it the miss is 0.5 eV (15%) with a whole hole in either functional, which is no fresh test. Half a hole does as well on the oxides, but gives no separate first peak in the hydroxide. The heights weren't checked, and we found no measured spectrum of a film like these or of a defect.", "series": "O K edges: perfect cells of amorphous In–Zn oxide (In:Zn = 5:1)", "cell": {"name": "cell 7", "atoms": "In60 Zn12 O102", "side_Å": 13.26, "film's_density_g/cm³": 6.63}, "atoms": [{"O": "atom 119", "neighbours_(and_how_many_O_each_metal_has)": "Zn at 1.94 Å (4 O), In at 2.05 Å (5 O), In at 2.20 Å (6 O), In at 2.27 Å (6 O)", "initial-state_shift_in_r²SCAN_eV": -0.06, "cross-section_in_Mb_at_every_0.5_eV_from_528_eV": {"r²SCAN, whole hole": "0.00 0.00 0.00 0.00 0.02 0.06 0.15 0.30 0.50 0.67 0.78 0.80 0.74 0.66 0.64 0.60 0.55 0.57 0.70 0.78 0.72 0.67 0.68 0.66 0.66 0.63 0.57 0.49 0.42 0.37 0.32 0.30 0.35 0.41 0.43 0.44 0.41 0.39 0.38 0.39 0.40"}, "peaks_in_eV_(and_Mb)": {"r²SCAN, whole hole": "533.4 (0.81), 537.5 (0.78), 545.3 (0.44)", "r²SCAN, half a hole": "533.1 (0.97), 537.4 (0.87), 544.8 (0.50)", "LAK, whole hole": "533.4 (0.80), 537.4 (0.73), 545.1 (0.43)"}, "edge_eV": {"r²SCAN, whole hole": 531.37, "r²SCAN, half a hole": 531.36, "LAK, whole hole": 531.29}, "mean_energy_eV": {"r²SCAN, whole hole": 538.67, "r²SCAN, half a hole": 538.78, "LAK, whole hole": 538.64}}, {"O": "atom 112", "neighbours_(and_how_many_O_each_metal_has)": "In at 2.07 Å (5 O), In at 2.09 Å (5 O), In at 2.12 Å (5 O)", "initial-state_shift_in_r²SCAN_eV": 0.07, "cross-section_in_Mb_at_every_0.5_eV_from_528_eV": {"r²SCAN, whole hole": "0.00 0.00 0.00 0.00 0.02 0.07 0.16 0.34 0.57 0.72 0.74 0.69 0.69 0.77 0.84 0.84 0.77 0.76 0.90 0.94 0.81 0.63 0.45 0.36 0.35 0.35 0.37 0.36 0.31 0.29 0.30 0.29 0.28 0.30 0.29 0.28 0.30 0.32 0.33 0.34 0.38"}, "peaks_in_eV_(and_Mb)": {"r²SCAN, whole hole": "532.8 (0.75), 535.2 (0.85), 537.3 (0.95)", "r²SCAN, half a hole": "535.4 (0.97), 537.4 (1.23), 540.8 (0.51)", "LAK, whole hole": "532.8 (0.74), 535.0 (0.85), 537.3 (0.91)"}, "edge_eV": {"r²SCAN, whole hole": 531.3, "r²SCAN, half a hole": 531.08, "LAK, whole hole": 531.27}, "mean_energy_eV": {"r²SCAN, whole hole": 537.99, "r²SCAN, half a hole": 538.12, "LAK, whole hole": 537.95}}, {"O": "atom 92", "neighbours_(and_how_many_O_each_metal_has)": "In at 2.13 Å (5 O), In at 2.21 Å (5 O), In at 2.22 Å (6 O), In at 2.23 Å (6 O)", "initial-state_shift_in_r²SCAN_eV": 0.03, "cross-section_in_Mb_at_every_0.5_eV_from_528_eV": {"r²SCAN, whole hole": "0.00 0.00 0.00 0.00 0.01 0.04 0.10 0.23 0.46 0.80 1.15 1.20 0.97 0.69 0.47 0.40 0.43 0.51 0.57 0.58 0.60 0.67 0.79 0.74 0.61 0.54 0.53 0.53 0.46 0.38 0.36 0.39 0.40 0.39 0.37 0.33 0.30 0.29 0.30 0.33 0.35"}, "peaks_in_eV_(and_Mb)": {"r²SCAN, whole hole": "533.3 (1.22), 539.1 (0.79), 543.9 (0.40)", "r²SCAN, half a hole": "533.5 (1.39), 539.0 (0.93)", "LAK, whole hole": "533.2 (1.20), 539.1 (0.76), 543.9 (0.41)"}, "edge_eV": {"r²SCAN, whole hole": 531.54, "r²SCAN, half a hole": 531.38, "LAK, whole hole": 531.5}, "mean_energy_eV": {"r²SCAN, whole hole": 538.35, "r²SCAN, half a hole": 538.41, "LAK, whole hole": 538.35}}, {"O": "atom 144", "neighbours_(and_how_many_O_each_metal_has)": "Zn at 1.98 Å (5 O), Zn at 2.02 Å (4 O), In at 2.11 Å (6 O), In at 2.40 Å (6 O)", "initial-state_shift_in_r²SCAN_eV": -0.12, "cross-section_in_Mb_at_every_0.5_eV_from_528_eV": {"r²SCAN, whole hole": "0.00 0.00 0.00 0.00 0.02 0.05 0.12 0.23 0.40 0.58 0.72 0.83 0.94 0.98 0.90 0.71 0.71 0.80 0.68 0.58 0.59 0.64 0.69 0.74 0.71 0.60 0.48 0.38 0.33 0.33 0.35 0.38 0.39 0.40 0.36 0.31 0.31 0.33 0.32 0.31 0.33"}, "peaks_in_eV_(and_Mb)": {"r²SCAN, whole hole": "534.5 (0.98), 536.5 (0.80), 539.6 (0.74), 544.3 (0.40)", "r²SCAN, half a hole": "534.5 (1.04), 536.2 (0.98), 539.5 (0.93), 544.0 (0.48)", "LAK, whole hole": "534.5 (0.97), 536.4 (0.77), 539.5 (0.71), 544.3 (0.39)"}, "edge_eV": {"r²SCAN, whole hole": 531.57, "r²SCAN, half a hole": 531.43, "LAK, whole hole": 531.53}, "mean_energy_eV": {"r²SCAN, whole hole": 538.34, "r²SCAN, half a hole": 538.49, "LAK, whole hole": 538.31}}, {"O": "atom 81", "neighbours_(and_how_many_O_each_metal_has)": "In at 2.12 Å (5 O), In at 2.12 Å (6 O), In at 2.18 Å (6 O), Zn at 2.32 Å (5 O)", "initial-state_shift_in_r²SCAN_eV": -0.24, "cross-section_in_Mb_at_every_0.5_eV_from_528_eV": {"r²SCAN, whole hole": "0.00 0.00 0.00 0.00 0.01 0.04 0.11 0.24 0.47 0.73 0.90 0.97 0.96 0.93 0.87 0.72 0.61 0.59 0.57 0.54 0.55 0.62 0.62 0.56 0.54 0.56 0.54 0.48 0.39 0.32 0.29 0.29 0.32 0.34 0.36 0.40 0.40 0.38 0.36 0.34 0.32"}, "peaks_in_eV_(and_Mb)": {"r²SCAN, whole hole": "533.6 (0.98), 538.7 (0.63), 545.6 (0.41)", "r²SCAN, half a hole": "533.9 (1.13), 538.5 (0.76), 540.6 (0.71), 545.3 (0.46)", "LAK, whole hole": "533.7 (1.00), 538.7 (0.59), 540.7 (0.54), 545.5 (0.38)"}, "edge_eV": {"r²SCAN, whole hole": 531.52, "r²SCAN, half a hole": 531.37, "LAK, whole hole": 531.47}, "mean_energy_eV": {"r²SCAN, whole hole": 538.27, "r²SCAN, half a hole": 538.37, "LAK, whole hole": 538.22}}, {"O": "atom 89", "neighbours_(and_how_many_O_each_metal_has)": "In at 2.08 Å (6 O), In at 2.17 Å (6 O), In at 2.28 Å (5 O), In at 2.29 Å (6 O)", "initial-state_shift_in_r²SCAN_eV": 0.18, "cross-section_in_Mb_at_every_0.5_eV_from_528_eV": {"r²SCAN, whole hole": "0.00 0.00 0.00 0.00 0.01 0.03 0.09 0.19 0.34 0.66 1.10 1.26 1.02 0.68 0.55 0.59 0.60 0.66 0.81 0.82 0.71 0.65 0.60 0.54 0.51 0.51 0.50 0.43 0.39 0.36 0.32 0.30 0.30 0.30 0.29 0.29 0.31 0.33 0.30 0.29 0.29"}, "peaks_in_eV_(and_Mb)": {"r²SCAN, whole hole": "533.4 (1.26), 537.2 (0.85)", "r²SCAN, half a hole": "533.5 (1.28), 537.0 (1.01), 546.0 (0.38)", "LAK, whole hole": "533.4 (1.22), 537.2 (0.82)"}, "edge_eV": {"r²SCAN, whole hole": 531.74, "r²SCAN, half a hole": 531.6, "LAK, whole hole": 531.77}, "mean_energy_eV": {"r²SCAN, whole hole": 538.09, "r²SCAN, half a hole": 538.21, "LAK, whole hole": 538.1}}, {"O": "atom 128", "neighbours_(and_how_many_O_each_metal_has)": "In at 2.10 Å (5 O), In at 2.13 Å (6 O), Zn at 2.14 Å (5 O), In at 2.18 Å (5 O)", "initial-state_shift_in_r²SCAN_eV": -0.44, "cross-section_in_Mb_at_every_0.5_eV_from_528_eV": {"r²SCAN, whole hole": "0.00 0.00 0.00 0.01 0.02 0.06 0.12 0.24 0.49 0.83 0.94 0.76 0.59 0.53 0.57 0.68 0.78 0.83 0.76 0.61 0.54 0.54 0.60 0.71 0.70 0.56 0.50 0.48 0.43 0.37 0.33 0.33 0.37 0.42 0.46 0.46 0.46 0.46 0.46 0.42 0.37"}, "peaks_in_eV_(and_Mb)": {"r²SCAN, whole hole": "532.9 (0.94), 536.5 (0.83), 539.7 (0.73), 545.2 (0.46)", "r²SCAN, half a hole": "532.9 (0.97), 536.3 (0.95), 539.6 (0.86), 546.6 (0.55)", "LAK, whole hole": "532.8 (0.91), 536.4 (0.81), 539.7 (0.70), 546.7 (0.46)"}, "edge_eV": {"r²SCAN, whole hole": 531.52, "r²SCAN, half a hole": 531.38, "LAK, whole hole": 531.49}, "mean_energy_eV": {"r²SCAN, whole hole": 538.75, "r²SCAN, half a hole": 538.83, "LAK, whole hole": 538.71}}, {"O": "atom 127", "neighbours_(and_how_many_O_each_metal_has)": "In at 2.07 Å (5 O), In at 2.13 Å (5 O), In at 2.13 Å (5 O), In at 2.22 Å (5 O)", "initial-state_shift_in_r²SCAN_eV": 0.28, "cross-section_in_Mb_at_every_0.5_eV_from_528_eV": {"r²SCAN, whole hole": "0.00 0.00 0.00 0.00 0.00 0.01 0.05 0.14 0.31 0.63 0.94 1.05 0.98 0.79 0.61 0.54 0.52 0.46 0.46 0.57 0.68 0.67 0.62 0.70 0.79 0.75 0.71 0.71 0.68 0.59 0.45 0.33 0.29 0.28 0.26 0.27 0.30 0.31 0.34 0.35 0.36"}, "peaks_in_eV_(and_Mb)": {"r²SCAN, whole hole": "533.5 (1.05), 538.2 (0.70), 540.1 (0.79)", "r²SCAN, half a hole": "533.7 (1.11), 537.8 (0.75), 541.6 (0.96)", "LAK, whole hole": "533.5 (0.97), 538.1 (0.66), 540.1 (0.77)"}, "edge_eV": {"r²SCAN, whole hole": 531.87, "r²SCAN, half a hole": 531.71, "LAK, whole hole": 531.82}, "mean_energy_eV": {"r²SCAN, whole hole": 538.65, "r²SCAN, half a hole": 538.83, "LAK, whole hole": 538.67}}], "mean_spectrum_of_those_atoms": {"cross-section_in_Mb_at_every_0.5_eV_from_528_eV": {"r²SCAN, whole hole": "0.00 0.00 0.00 0.00 0.01 0.04 0.11 0.24 0.44 0.70 0.91 0.95 0.86 0.75 0.68 0.63 0.62 0.65 0.68 0.68 0.65 0.64 0.63 0.63 0.61 0.56 0.52 0.48 0.43 0.38 0.34 0.33 0.34 0.35 0.35 0.35 0.35 0.35 0.35 0.35 0.35", "r²SCAN, half a hole": "0.00 0.00 0.00 0.02 0.04 0.09 0.16 0.28 0.45 0.70 0.92 1.01 0.95 0.84 0.75 0.72 0.74 0.78 0.82 0.81 0.79 0.77 0.77 0.77 0.75 0.72 0.67 0.61 0.54 0.46 0.41 0.40 0.41 0.41 0.41 0.40 0.40 0.40 0.39 0.39 0.39", "LAK, whole hole": "0.00 0.00 0.00 0.00 0.02 0.05 0.12 0.25 0.45 0.70 0.89 0.92 0.85 0.75 0.67 0.61 0.59 0.62 0.65 0.64 0.61 0.60 0.60 0.60 0.58 0.54 0.50 0.47 0.42 0.37 0.34 0.33 0.34 0.35 0.35 0.34 0.34 0.34 0.34 0.34 0.34"}, "peaks_in_eV_(and_Mb)": {"r²SCAN, whole hole": "533.3 (0.95), 537.2 (0.68)", "r²SCAN, half a hole": "533.5 (1.01), 537.1 (0.82)", "LAK, whole hole": "533.3 (0.93), 537.1 (0.65)"}, "edge_eV": {"r²SCAN, whole hole": 531.53, "r²SCAN, half a hole": 531.4, "LAK, whole hole": 531.5}, "mean_energy_eV": {"r²SCAN, whole hole": 538.39, "r²SCAN, half a hole": 538.51, "LAK, whole hole": 538.37}}, "run_times": ["r²SCAN ground state, with core levels and field gradients, in VASP (174 atoms): 468 s on 16 vCPUs (Intel Xeon).", "r²SCAN single point with a core hole, and its absorption at that density, in VASP, 8 runs (174 atoms): 1,571 to 2,976 s each on 16 vCPUs (AMD EPYC, Intel Xeon).", "r²SCAN single point with half a core hole, and its absorption at that density, in VASP, 8 runs (174 atoms): 1,468 to 2,291 s each on 16 vCPUs (AMD EPYC, Intel Xeon).", "LAK single point with a core hole, and its absorption at that density, in VASP, 8 runs (174 atoms): 1,803 to 4,231 s each on 16 vCPUs (AMD EPYC, Intel Xeon).", "LAK ground state, with core levels and field gradients, in VASP (174 atoms): 788 s on 16 vCPUs (Intel Xeon)."]}